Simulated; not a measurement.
{"film": "NiSi2", "face": "NiSi₂(111)", "precursor": "Ni(acac)2", "co_reactants": ["SiCl4", "H2"], "abbreviations": {"Hacac": "acetylacetone (enol), C5H8O2", "acac": "acetylacetonate, C5H7O2"}, "about": "A calculated cycle of thermal atomic layer deposition (ALD), in growth on one face of the film itself, so it says nothing of nucleation on another material. Its values are calculated, and use a measurement only where they say so. The precursor and the process may never have been tried, and volatility wasn't calculated. * marks an adsorbed species, (g) a gas and (s) a solid. Formulas show which atoms are joined, and no multiple bonds.", "caveat": "In rev-vdW-DF2's tests of this slab with Cl, CO and an adatom, a finer k-mesh than the energies' moved an energy of adsorption by up to 0.02 eV (2.5%), a wider cell (where the site was the same) by 0.009 eV (1.1%), and more held layers by 0.01 eV (1.2%), where the percentages are of those energies' mean size.", "series": ["Thermal ALD on NiSi₂(111) with SiCl4 and then H2, in which the metal's precursor changes", "Thermal ALD on NiSi₂(111) from Ni(acac)2, in which the co-reactant changes", "Thermal ALD from Ni(acac)2 and SiCl4 and then H2, in which the film or its face changes"], "conditions": "Ni(acac)2 at 10 Pa for 2 s, then SiCl4 at 100 Pa for 10 s, then H2 at 100 Pa for 10 s, each followed by 5 s in vacuum.", "method": {"slab": "The slab was cut from the crystal at rev-vdW-DF2's lattice (a = 5.437 Å), and is 10.9 Å thick, with its lowest 50% of atoms held and Si outermost. In rev-vdW-DF2 it had the lowest surface energy of 18 endings of 9 low-index faces that aren't polar, each in its smallest cell, at chemical potentials midway between those of the film's equilibria with its two neighbouring solids.", "dft": "Plane-wave PAW DFT in our DFT code. Each adsorbed fragment and each step was calculated alone on a slab about 11 to 14 Å wide. Learned potentials proposed poses and paths, and rev-vdW-DF2 gave the structures and the adsorbates' harmonic vibrations. r²SCAN+rVV10, optB88-vdW and RPBE are single points on those. optB88-vdW is close kin to rev-vdW-DF2, so their agreement shows little. RPBE has no dispersion, and can leave a molecule unbound on those structures, which acts as a false barrier to its landing, so its kinetics means little for bulky precursors.", "network": "The steps were listed by rule: the loss of each ligand, the scissions of small fragments, chosen transfers of H and of ligands, and the ways to volatile products. A step outside that list may be faster. A metal complex or silane that any of our cycles doses is taken only in the pose in which it lands, even where a step makes it on the face. Some have a form that is lower by 0.2 to about 2 eV, so such a step can be far too slow. A larger ligand breaks down only by the one or two routes that a rough search with the learned potential PET-MAD found easiest, and takes H in one order. That choice matters: for one Ru precursor, adding other cycles' carbon fragments cut the growth 7 to 600 times, and the precursor's own deposition thousands of times.", "rates": "Harmonic transition-state theory, on the adsorbates' own modes less a saddle's lowest, with those under 50 cm⁻¹ raised to that, and ideal gases with their full entropy. There's no tunnelling, and equivalent paths count once. Diffusion and a molecule's landing in its adsorbed state are assumed to have no barrier. An atom joins or leaves a solid, with no barrier, as a bare adatom. On a flat face a lone one usually lies well above the solid, so the last ligand may leave more easily at a real step or island. A metal atom can also do so with one of the face's O, as at a kink, and in a further run with one halogen. Either can give etching, which may or may not be real. Where DFT's layers of a compound film's own elements, or of Al or Zn, gather into islands, atoms also pass straight between those and the solids, which can speed etching as well as growth, though a step's values are a lone adatom's. Other atoms first have to leave theirs.", "simulation": "Our own mean-field rate equations, with 15 sites a nm² and nothing fitted to measurements, ran from the clean face for up to 100 cycles. Residues can go on building up for thousands, so even a growth that isn't marked as still changing may later fall, or stop. By-products never return, one with a metal, Si or B but no C or H leaves no faster than its vapour pressure in that functional allows (where it isn't also a reactant, and the calculated solids and 100 Pa of O2 can make it up; RPBE's is often many powers of ten above the others', and can give false etching), and the face keeps its structure. In a cycle, residues stay on top and block the face, and a solid that their chemical potentials favour is only noted. The precursor was also run by itself, on the steps that all its cycles on this face share, and once more with its metal's carbides, nitrides, oxides and phosphides free to grow and one atomic layer of the film within reach. Any carbon of its own can also become graphite, with no barrier, in a third such run, and in no other. In those three its own O, and its N except on a nitride, are crowded as its other fragments are. No other solid has a surface of its own, so the model can miss the growth of an oxide that ends a real window. The cycles ended sooner only where they repeated exactly, or were very slow to integrate. Any others are marked as still changing if their deposit varied by over 5% plus 0.005 atoms a nm² in the last 30, unless they swing. A swing's mean can depend on the time steps. The metal and each calculated compound of the film's two elements can grow, with no barrier to nucleation or to mixing, though a bare metal atom reaches a compound only through its pure solid, and one atomic layer of the earlier film can react in each cycle, or in the whole of a reactant's run by itself. Many windows rest on that depth. Si or B that nothing takes up stays adsorbed, so its dose limits itself by assumption. Bare foreign adatoms that are under 1e-20 a site name no solid, unless the face also holds islands of them, or bare carbon chains.", "crowding": "A fragment's binding weakens as in DFT's layers of it, or of one with the same two or more atoms other than H, and steeply beyond the densest, which a small cell can make too sharp for a large ligand. Any other, and NH3, is raised by the layer's spreading pressure times its van der Waals footprint, and if it's volatile by at most its binding. Any attraction in DFT's layers is left out, unless single atoms gather into islands. A gas with a calculated vapour pressure counts as volatile above 1e-4 Pa, a sharp switch that can itself start or stop the growth. Only this cycle's own layers lend their curves, so another cycle on this face may crowd the same fragment differently. A molecule that may lie on top of the layer takes almost no room, so one that evaporates slowly can pile up past a layer. A metal complex's saddle is raised as its reactants are, and any other by the mean of its two sides. There are no hydrogen bonds between unlike species, so NH3 and H2O are hindered too much. In 5678 of our rev-vdW-DF2 calculations of a fragment or a saddle in a layer of another, made after this rule was chosen, the mean rise was 0.52 eV, and 0.80 eV by this rule, whose mean error was 0.50 eV (77% of the rises' mean size). 40% of those layers were of O, CO, Cl or F, and 75% on pure metals. A full layer can jam, since a step's products need their whole size in it, which can give a false lack of growth. Growth can be very sensitive to those sizes: making one residue 7% smaller cut one cycle's a hundredfold, and giving fragments that differ only in H their own sizes, in place of one, moved some onsets by over 200 K, in several functionals alike. The model also assumes that H crowds only H, that bare metal atoms crowd only each other, that a co-reactant's own O, N, halogen, Si, B, Al or Zn species crowd only each other (but for O beside a halide or oxide precursor), and that all the rest crowd each other. In DFT's layers those groups do crowd each other. The assumption stands in for a real layer's defects and for reactions on top of it, so the groups' amounts can add up to more than a real face holds. One further run has a single group. Where a layer was calculated in two cells, and its lone fragment binds more strongly in the wider one than in the narrower, that gain is left out, as is any smaller repulsion."}, "checks_against_measurements": ["This model missed our pass mark against published processes (70% of each outcome right, and temperatures within 50 K, better than guessing their median and 75% in order). So did an earlier version, whose cases guided its changes. It ran at its own doses, on flat faces, and is fitted to no case, but wasn't built blind to any. Growth counted, self-limited or not, at any temperature that the paper tried, unless one foreign solid stayed favoured. The figures are rev-vdW-DF2's. Its new cases are too few for a pass. Of 6 processes that grew the metal, it grew it in 3, but all of those are just old cases with one more dose. In 6 that grew an oxide or a nitride, it grew no metal, but nothing else either. For 7 precursors, its temperatures of decomposition were a mean 219 K from the published ones (42% of the absolute temperature; +162 K with its sign), or 120 K (23%; +40 K) if their carbon can become graphite, against 85 K for guessing their median. Many of the published ones are only upper bounds, and one is disputed. On the old cases, which are no test of the changes, it grew the metal in 19 of the 24 that did (RPBE in 4, and rev-vdW-DF2 in 2 if every adsorbate crowds every other), and wrongly in 3 of the 11 that didn't. It was off by 78 K (16%; +58 K) in 18 lowest reported temperatures of growth, against 47 K for guessing, and by 267 K (50%; +255 K) in 8 of decomposition, or 126 K (24%; +37 K) with graphite, against 86 K. Temperatures outside 50 to 650 °C count as those ends, and without graphite 9 of the 15 precursors didn't decompose below 650 °C. Most of the processes that grew the metal burn the ligands of Ru, Rh or Ir, and none confirms the model's growth from a chloride, or of a silicide or an aluminide.", "Against the tabulated enthalpies of 26 whole reactions of 12 precursors (halides, carbonyls and RuO₄), for each molecule of precursor, the mean absolute error was 1.57 eV (47% of the mean size) in rev-vdW-DF2, 1.59 (47%) in r²SCAN+rVV10, 1.94 (57%) in optB88-vdW and 1.76 (52%) in RPBE. Every one was too far uphill in every method, so the methods' spread doesn't show this error. VASP repeated three of them in all but RPBE, and was a further 0.05 to 0.36 eV uphill (2% to 13% of the error). In rev-vdW-DF2, 93 differences between them of over 0.3 eV (5.1 on average) were 15% off, and 95% had the right sign. So rev-vdW-DF2 missed our pass mark (0.5 eV and 15%). For 3 that burn two precursors' ligands, the mean absolute error was 5.53 eV (8.9% of the mean size) in rev-vdW-DF2, 4.46 (7.1%) in r²SCAN+rVV10, 5.67 (9.1%) in optB88-vdW and 4.88 (7.8%) in RPBE. So rev-vdW-DF2 missed our pass mark (the same).", "Against 15 barriers of small molecules on Ru, Rh, Ir and NiAl, derived from measurements (three are those of functionals that match molecular beams, one of them RPBE), the mean absolute error was 0.41 eV (46% of the mean size) in rev-vdW-DF2, 0.50 (55%) in r²SCAN+rVV10, 0.35 (39%) in optB88-vdW and 0.16 (18%) in RPBE. On average rev-vdW-DF2 put the 7 from the gas 0.56 eV (77%) too low, the 5 splittings on the surface 0.29 eV (31%) too low and the 3 recombinations 0.28 eV (22%) too high. In rev-vdW-DF2, 29 differences between them of over 0.2 eV (0.87 on average) were 58% off, and 86% had the right sign. So rev-vdW-DF2 missed our pass mark (0.2 eV and 25%, with differences under 50% off and 85% right in sign). RPBE met it. Trends between faces are barely tested. No measured case had a halogen, a precursor or a large ligand, or was on Mo or a silicide.", "Against 9 binding energies of H, O and small molecules on Ru, Rh and Ir, derived from measurements, the mean absolute error was 0.33 eV (29% of the mean size) in rev-vdW-DF2, 0.49 (43%) in r²SCAN+rVV10, 0.33 (29%) in optB88-vdW and 0.29 (25%) in RPBE. In rev-vdW-DF2, all of them were too strong. RPBE's error is mostly that of NH₃ and two alkanes, which it binds too weakly or not at all. In rev-vdW-DF2, 7 differences between them of over 0.2 eV (0.61 on average) were 25% off, and 100% had the right sign. So rev-vdW-DF2 missed our pass mark (0.2 eV and 25%, with differences under 50% off and 85% right in sign). Trends between faces are barely tested. No measured case had a halogen, a precursor or a large ligand, or was on Mo or a compound."], "this_network": {"fragments": 81, "steps": {"with a saddle": 111, "with no saddle on their lowest proposed path": 2, "with an estimated top": 4, "dropped, since a fragment of theirs falls apart by itself": 2}, "layers": 17}, "how_steps_are_given": "Each functional's list is the reaction energy and the barrier (electronic, in eV), and log10 of the rate constant per second at 200, 300 and 400 °C. All are for the bare face, and count from reactants that lie apart, so crowding changes them. A rate is the constant times each reactant's coverage, and a landing's is for one site at its dose's pressure. The bonds and the prefactor are rev-vdW-DF2's, and the prefactor goes with the electronic barrier at 300 °C. The lists of fastest steps rank only scissions, chosen transfers and desorption, and not additions or most other reverse steps, which may be faster.", "cycle": {"simulation": "rev-vdW-DF2's at 525 °C", "outcome": "self-limited growth, off the film's composition, with solid SiO2 favoured", "its last cycle's balance for each Ni atom, to two figures, without traces but with side reactions, which an endless supply of gas can make huge": "Ni(acac)2(g) + 9.2 SiCl4(g) + 11 H2(g) → 0.46 Ni2Si(s) + 1.6 CH3C(O)CHCCH2(g) + 0.43 CH3CCH(g) + 8.7 SiCl2(g) + 0.4 C2H2(g) + 19 HCl(g) + 2.4 H2O(g)", "route": "One closed route along that cycle's net flows, for one unit of Ni2Si. Others run beside it, so its net reaction needn't be the balance.", "net": {"reaction": "2 Ni(acac)2(g) + SiCl4(g) + 4 H2(g) → Ni2Si(s) + 4 CH3C(O)CHCCH2(g) + 4 HCl(g) + 4 H2O(g)", "electronic energy, and free energy at 200, 300 and 400 °C with each gas at 1 bar, in eV": {"rev-vdW-DF2": [8.13, 3.14, 2.13, 1.14], "r²SCAN+rVV10": [9.17, 4.18, 3.17, 2.18], "optB88-vdW": [8.69, 3.71, 2.7, 1.7], "RPBE": [6.52, 1.54, 0.53, -0.47]}, "agreement": "The functionals agree on the sign at 300 °C, where they differ by up to 2.64 eV, or 124% of its mean size.", "by_other_methods": {"about": "Enthalpy at 298 K, partly from measurement. The gases and the solid's free atoms are in each method, in Gaussians, with rev-vdW-DF2's vibrations. The atoms condense by their elements' measured enthalpies of sublimation (CRC Handbook, 2000), and a compound forms from its elements in rev-vdW-DF2. It has no spin–orbit coupling, whose lowering of a heavy atom would put deposition further downhill. No rate or simulation uses it. Against the tabulated enthalpies of 12 reductions of gaseous halides and oxides by H₂, the mean absolute error was 0.46 eV (20% of the mean size) in ωB97M-V, 0.55 (23%) in ωB97M(2) and 0.35 (15%) in CCSD(T). So ωB97M-V missed our pass mark (0.5 eV and 15%). On the 26 reactions by which the slabs' methods were checked, the mean absolute error was 0.72 eV (21% of the mean size) in ωB97M-V, 0.85 (25%) in ωB97M(2) and 0.32 (9.4%) in CCSD(T). On the 3 that burn ligands, the mean absolute error was 1.68 eV (2.7% of the mean size) in ωB97M-V, 1.68 (2.7%) in ωB97M(2) and 0.32 (2.1%) in CCSD(T) (on the 1 that gave a value). No scored case had Rh or Ir. The double hybrid ωB97M(2) can break down on Ni and Co complexes: it gives 4.0 eV for Ni(CO)4 → Ni + 4 CO, over twice CCSD(T)'s 1.9. No scored case had Co.", "enthalpy_at_25_°C_eV": {"CCSD(T)": 7.69, "ωB97M-V": 7.23, "ωB97M(2)": 8.68}}}, "doses": [{"dose": "Ni(acac)2", "sum": "2 Ni(acac)2(g) → 2 Ni* + 4 CH3C(O)CHCCH2(g) + 2 H2(g) + 4 O*", "steps": [{"step": "Ni(acac)2(g) → Ni(acac)2*", "times": "2", "rev-vdW-DF2": [-1.79, 0.0, 3.7, 3.7, 3.6], "r²SCAN+rVV10": [-2.41, 0.0, 3.7, 3.7, 3.6], "optB88-vdW": [-1.97, 0.0, 3.7, 3.7, 3.6], "RPBE": [0.11, 0.11, -3.3, -2.9, -2.7]}, {"step": "Ni(acac)2* → Ni(acac)* + acac*", "times": "2", "note": "Its lowest proposed path only rose, with no saddle, so the barrier is a lower bound for that path.", "rev-vdW-DF2": [-1.74, 0.15, 9.5, 9.7, 9.9], "r²SCAN+rVV10": [-1.32, 0.25, 8.4, 8.8, 9.1], "optB88-vdW": [-1.65, 0.14, 9.6, 9.8, 9.9], "RPBE": [-1.58, 0.58, 4.9, 5.9, 6.6], "log10_prefactor": 11.0}, {"step": "Ni(acac)* → Ni* + acac*", "times": "2", "rev-vdW-DF2": [0.15, 0.26, 10.5, 11.0, 11.3], "r²SCAN+rVV10": [0.12, 0.28, 10.3, 10.8, 11.2], "optB88-vdW": [0.16, 0.24, 10.7, 11.1, 11.5], "RPBE": [-0.02, 0.14, 11.7, 12.0, 12.2], "bonds_at_the_saddle": "Ni–C 2.97 Å", "log10_prefactor": 13.3}, {"step": "acac* → CH3C(O)CHC(CH2)O* + H*", "times": "4", "rev-vdW-DF2": [0.02, 0.56, 7.3, 8.1, 8.7], "r²SCAN+rVV10": [-0.05, 0.58, 7.1, 8.0, 8.5], "optB88-vdW": [-0.05, 0.56, 7.4, 8.2, 8.7], "RPBE": [0.1, 0.72, 5.6, 6.7, 7.5], "bonds_at_the_saddle": "C–H 1.57 Å", "log10_prefactor": 13.1}, {"step": "CH3C(O)CHC(CH2)O* → CH3C(O)CHCCH2* + O*", "times": "4", "rev-vdW-DF2": [0.05, 0.63, 6.1, 7.2, 8.0], "r²SCAN+rVV10": [0.01, 0.73, 5.1, 6.4, 7.3], "optB88-vdW": [0.07, 0.57, 6.7, 7.7, 8.4], "RPBE": [0.12, 0.61, 6.4, 7.4, 8.2], "bonds_at_the_saddle": "C–O 2.19 Å", "log10_prefactor": 12.8}, {"step": "CH3C(O)CHCCH2* → CH3C(O)CHCCH2(g)", "times": "4", "rev-vdW-DF2": [2.82, 2.82, -9.1, -4.0, -0.4], "r²SCAN+rVV10": [3.18, 3.18, -13.0, -7.2, -3.2], "optB88-vdW": [2.82, 2.82, -9.1, -4.0, -0.5], "RPBE": [1.54, 1.54, 4.6, 7.3, 9.2], "log10_prefactor": 20.8}, {"step": "2 H* → H2*", "times": "2", "rev-vdW-DF2": [0.52, 1.32, 0.0, 2.3, 3.9], "r²SCAN+rVV10": [0.79, 1.58, -2.8, 0.0, 1.9], "optB88-vdW": [0.54, 1.36, -0.5, 1.9, 3.5], "RPBE": [0.45, 1.36, -0.5, 1.9, 3.5], "bonds_at_the_saddle": "H–H 1.08 Å", "log10_prefactor": 13.9}, {"step": "H2* → H2(g)", "times": "2", "rev-vdW-DF2": [0.05, 0.05, 11.3, 11.2, 11.1], "r²SCAN+rVV10": [0.04, 0.04, 11.4, 11.3, 11.2], "optB88-vdW": [0.06, 0.06, 11.1, 11.1, 11.0], "RPBE": [-0.02, 0.0, 12.0, 11.8, 11.6], "log10_prefactor": 11.6}]}, {"dose": "SiCl4", "sum": "2 Ni* + SiCl4(g) → Ni2Si(s) + 4 Cl*", "steps": [{"step": "SiCl4(g) → SiCl4*", "rev-vdW-DF2": [-0.4, 0.0, 4.8, 4.8, 4.7], "r²SCAN+rVV10": [-0.42, 0.0, 4.8, 4.8, 4.7], "optB88-vdW": [-0.52, 0.0, 4.8, 4.8, 4.7], "RPBE": [0.23, 0.23, -1.0, -0.3, 0.2]}, {"step": "SiCl4* → SiCl3* + Cl*", "rev-vdW-DF2": [-1.06, 0.61, 5.9, 7.0, 7.8], "r²SCAN+rVV10": [-1.16, 0.79, 4.0, 5.4, 6.4], "optB88-vdW": [-1.07, 0.62, 5.8, 7.0, 7.8], "RPBE": [-0.8, 1.05, 1.3, 3.2, 4.5], "bonds_at_the_saddle": "Si–Cl 2.27 Å", "log10_prefactor": 12.4}, {"step": "SiCl3* → SiCl2* + Cl*", "rev-vdW-DF2": [0.07, 0.85, 3.6, 5.1, 6.2], "r²SCAN+rVV10": [0.15, 1.01, 1.8, 3.7, 5.0], "optB88-vdW": [0.09, 0.93, 2.7, 4.4, 5.6], "RPBE": [0.03, 1.05, 1.4, 3.3, 4.7], "bonds_at_the_saddle": "Si–Cl 2.32 Å", "log10_prefactor": 12.6}, {"step": "SiCl2* → SiCl* + Cl*", "rev-vdW-DF2": [-0.21, 0.19, 10.7, 11.0, 11.2], "r²SCAN+rVV10": [-0.26, 0.22, 10.4, 10.8, 11.0], "optB88-vdW": [-0.19, 0.22, 10.3, 10.7, 11.0], "RPBE": [-0.19, 0.22, 10.3, 10.7, 11.0], "bonds_at_the_saddle": "Si–Cl 2.41 Å", "log10_prefactor": 12.7}, {"step": "SiCl* → Cl* + Si*", "rev-vdW-DF2": [-0.56, 0.34, 9.0, 9.7, 10.1], "r²SCAN+rVV10": [-0.58, 0.38, 8.5, 9.2, 9.7], "optB88-vdW": [-0.59, 0.35, 8.9, 9.5, 10.0], "RPBE": [-0.55, 0.43, 8.1, 8.9, 9.4], "bonds_at_the_saddle": "Si–Cl 3.57 Å", "log10_prefactor": 12.6}, {"step": "Ni* → Ni(s)", "times": "2", "reaction_energy_eV": {"rev-vdW-DF2": 0.28, "r²SCAN+rVV10": 0.28, "optB88-vdW": 0.23, "RPBE": 0.4}}, {"step": "1/2 Ni(s) + Si* → 1/2 NiSi2(s)", "times": "4", "reaction_energy_eV": {"rev-vdW-DF2": -0.59, "r²SCAN+rVV10": -0.73, "optB88-vdW": -0.47, "RPBE": -0.49}}, {"step": "2/3 NiSi2(s) → 1/3 Ni2Si(s) + Si*", "times": "3", "reaction_energy_eV": {"rev-vdW-DF2": 0.22, "r²SCAN+rVV10": 0.38, "optB88-vdW": 0.13, "RPBE": 0.14}}]}, {"dose": "H2", "sum": "6 H2(g) + 4 Cl* + 4 O* → 4 HCl(g) + 4 H2O(g)", "steps": [{"step": "H2(g) → H2*", "times": "6", "rev-vdW-DF2": [-0.05, 0.0, 5.8, 5.7, 5.7], "r²SCAN+rVV10": [-0.04, 0.0, 5.8, 5.7, 5.7], "optB88-vdW": [-0.06, 0.0, 5.8, 5.7, 5.7], "RPBE": [0.02, 0.02, 5.8, 5.7, 5.7]}, {"step": "H2* → 2 H*", "times": "6", "rev-vdW-DF2": [-0.52, 0.8, 1.8, 3.0, 3.9], "r²SCAN+rVV10": [-0.79, 0.79, 1.9, 3.2, 4.0], "optB88-vdW": [-0.54, 0.83, 1.5, 2.8, 3.7], "RPBE": [-0.45, 0.91, 0.6, 2.1, 3.1], "bonds_at_the_saddle": "H–H 1.08 Å", "log10_prefactor": 10.1}, {"step": "Cl* + H* → HCl*", "times": "4", "rev-vdW-DF2": [1.38, 1.63, -3.2, -0.4, 1.7], "r²SCAN+rVV10": [1.62, 1.89, -6.0, -2.6, -0.3], "optB88-vdW": [1.44, 1.69, -3.9, -0.9, 1.2], "RPBE": [1.24, 1.66, -3.6, -0.6, 1.4], "bonds_at_the_saddle": "Cl–H 1.53 Å", "log10_prefactor": 14.0}, {"step": "HCl* → HCl(g)", "times": "4", "rev-vdW-DF2": [0.2, 0.2, 12.0, 12.2, 12.3], "r²SCAN+rVV10": [0.2, 0.2, 12.0, 12.2, 12.3], "optB88-vdW": [0.23, 0.23, 11.7, 11.9, 12.1], "RPBE": [-0.01, 0.0, 13.0, 13.1, 13.1], "log10_prefactor": 13.9}, {"step": "H* + O* → OH*", "times": "4", "rev-vdW-DF2": [-0.78, 0.72, 5.7, 6.9, 7.8], "r²SCAN+rVV10": [-0.86, 0.81, 4.8, 6.1, 7.1], "optB88-vdW": [-0.68, 0.81, 4.7, 6.1, 7.1], "RPBE": [-0.75, 0.88, 4.0, 5.5, 6.6], "bonds_at_the_saddle": "O–H 1.48 Å", "log10_prefactor": 13.3}, {"step": "OH* + H* → H2O*", "times": "4", "rev-vdW-DF2": [1.16, 1.65, -4.2, -1.2, 0.8], "r²SCAN+rVV10": [1.35, 1.85, -6.3, -3.0, -0.6], "optB88-vdW": [1.26, 1.77, -5.5, -2.4, -0.1], "RPBE": [1.13, 1.73, -5.1, -2.0, 0.2], "bonds_at_the_saddle": "O–H 1.32 Å", "log10_prefactor": 13.2}, {"step": "H2O* → H2O(g)", "times": "4", "rev-vdW-DF2": [0.26, 0.26, 12.7, 13.0, 13.1], "r²SCAN+rVV10": [0.35, 0.35, 11.8, 12.2, 12.5], "optB88-vdW": [0.25, 0.25, 12.9, 13.1, 13.1], "RPBE": [-0.05, 0.0, 13.0, 13.1, 13.1], "log10_prefactor": 15.3}]}]}, "competing_reactions": {"fastest_steps_of_each_reactant_and_ligand": {"Ni(acac)2*": [{"step": "Ni(acac)2* → Ni(acac)* + acac*", "values": "as above"}, {"step": "Ni(acac)2* → Ni(acac)2(g)", "rev-vdW-DF2": [1.79, 1.79, -0.3, 2.9, 5.2], "r²SCAN+rVV10": [2.41, 2.41, -6.9, -2.5, 0.6], "optB88-vdW": [1.97, 1.97, -2.2, 1.4, 3.9], "RPBE": [-0.11, 0.0, 13.0, 13.1, 13.1], "log10_prefactor": 18.7}, {"step": "Ni(acac)2* + H* → Ni(acac)* + Hacac*", "note": "Its top isn't a converged saddle, but is held where a learned potential's was.", "rev-vdW-DF2": [-1.5, 1.3, 2.9, 4.0], "r²SCAN+rVV10": [-0.99, 1.13, -1.0, 1.0, 2.4], "optB88-vdW": [-1.36, 0.95, 0.9, 2.5, 3.7], "RPBE": [-1.17, 1.44, -4.3, -1.7, 0.1], "log10_prefactor": 10.9}], "SiCl4*": [{"step": "SiCl4* → SiCl4(g)", "rev-vdW-DF2": [0.4, 0.4, 12.0, 12.6, 12.9], "r²SCAN+rVV10": [0.42, 0.42, 11.8, 12.4, 12.8], "optB88-vdW": [0.52, 0.52, 10.8, 11.6, 12.1], "RPBE": [-0.23, 0.0, 13.0, 13.1, 13.1], "log10_prefactor": 16.1}, {"step": "SiCl4* → SiCl3* + Cl*", "values": "as above"}], "H2*": [{"step": "H2* → H2(g)", "values": "as above"}, {"step": "H2* → 2 H*", "values": "as above"}], "acac*": [{"step": "acac* → CH3C(O)CHC(CH2)O* + H*", "values": "as above"}]}, "the_precursor_alone": {"about": "One dose and purge of the precursor on the clean face at 400 °C, in rev-vdW-DF2's simulation.", "gases_given_off_less_taken_up_per_nm2": {"CH3C(O)CHCCH2(g)": 7.5, "Ni(acac)2(g)": -4.6, "H2(g)": 3.2, "CH3CCH(g)": 1.7, "C2H4(g)": 1.4, "C2H2(g)": 0.27, "H2O(g)": 0.0088}, "left_on_each_nm2": {"O*": 11, "Si*": 0.35}, "one_of_its_routes": "NiSi2(s) + Ni(acac)2(g) → 2 NiSi(s) + 2 CH3C(O)CHCCH2(g) + H2(g) + 2 O*", "steps": [{"step": "Ni(acac)2(g) → Ni(acac)2*", "values": "as above"}, {"step": "Ni(acac)2* → Ni(acac)* + acac*", "values": "as above"}, {"step": "Ni(acac)* → Ni* + acac*", "values": "as above"}, {"step": "acac* → CH3C(O)CHC(CH2)O* + H*", "times": "2", "values": "as above"}, {"step": "CH3C(O)CHC(CH2)O* → CH3C(O)CHCCH2* + O*", "times": "2", "values": "as above"}, {"step": "CH3C(O)CHCCH2* → CH3C(O)CHCCH2(g)", "times": "2", "values": "as above"}, {"step": "2 H* → H2*", "values": "as above"}, {"step": "H2* → H2(g)", "values": "as above"}, {"step": "Ni* → Ni(s)", "values": "as above"}, {"step": "NiSi2(s) → NiSi(s) + Si*", "times": "2", "reaction_energy_eV": {"rev-vdW-DF2": 0.1, "r²SCAN+rVV10": 0.3, "optB88-vdW": -0.01, "RPBE": 0.04}}, {"step": "1/2 Ni(s) + Si* → 1/2 NiSi2(s)", "times": "2", "values": "as above"}]}, "by_thermodynamics": {"about": "Each reactant's most favourable overall reaction by itself or with the film, whatever its rate, among the calculated solids and this network's gases, by rev-vdW-DF2's free energy at 300 °C.", "Ni(acac)2": {"reaction": "13 NiSi2(s) + Ni(acac)2(g) → 14 NiSi(s) + 2 SiO2(s) + 10 SiC(s) + 7 H2(g)", "electronic energy, and free energy at 200, 300 and 400 °C with each gas at 1 bar, in eV": {"rev-vdW-DF2": [-15.15, -18.74, -19.17, -19.61], "r²SCAN+rVV10": [-15.16, -18.76, -19.19, -19.63], "optB88-vdW": [-16.66, -20.26, -20.69, -21.13], "RPBE": [-10.45, -14.05, -14.48, -14.92]}, "agreement": "The functionals agree on the sign at 300 °C, where they differ by up to 6.21 eV, or 34% of its mean size."}, "SiCl4": "none", "H2": "none"}, "decomposition_in_the_gas": {"method": "Single points in Gaussian bases in our DFT code, on PBE0-D3(BJ) structures, for the single steps that a search with the learned potential OrbMol-v2 found likeliest. Saddles have transition-state theory's rates, and bonds that break without one a ceiling, from rejoining at every collision. The rates are for 10 Pa of the vapour in 100 Pa of N2, and are forward ones alone, so less is lost where the products rejoin. Surfaces, chains and routes of several steps aren't counted, and can be far faster. Against 5 measured rates of silanes' and aluminium alkyls' eliminations at high pressure, the rates were off by a mean factor of 18.1 in ωB97M-V, 19.8 in PBE0-D3(BJ) and 86.0 in r²SCAN-D4. As free-energy barriers, in ωB97M-V, 8 differences between them of over 0.2 eV (0.68 on average) were 29% off, and 100% had the right sign. So ωB97M-V missed our pass mark (tenfold, with differences under 50% off and 85% right in sign). No transition metal's rate was checked, nor the slowing at low pressure. These rates aren't in the simulation.", "Ni(acac)2": {"fastest_at_400_°C": "Ni(acac)2 → Ni(acac)(CH3) + CH3C(O)CHCO", "doubts": ["Some of these results are doubtful; see the notes after them."], "log10 of a ceiling on the calculated channels' forward rate per second at 200, 300 and 400 °C": {"ωB97M-V": [-10.2, -6.0, -3.0], "PBE0-D3(BJ)": [-9.4, -5.3, -2.4], "r²SCAN-D4": [-10.0, -4.3, -0.3], "ωB97M(2)": [-12.4, -6.2, -1.9], "CCSD(T)": [-10.5, -4.7, -0.6]}, "notes_on_the_results": {"doubts": ["The fastest channel, Ni(acac)2 → Ni(acac)(CH3) + CH3C(O)CHCO, needs a change of spin, so its real rate may be lower by many powers of ten.", "ωB97M-V's barrier of Ni(acac)2 → Ni(acac)(CH3) + CH3C(O)CHCO is 31 kJ/mol above CCSD(T)'s 192 (both electronic), so the main value is unsure."]}}, "SiCl4": {"fastest_at_400_°C": "SiCl4 → SiCl3 + Cl", "log10 of a ceiling on the calculated channels' forward rate per second at 200, 300 and 400 °C": {"ωB97M-V": [-33.7, -25.2, -19.3], "PBE0-D3(BJ)": [-31.8, -23.6, -18.0], "r²SCAN-D4": [-31.6, -23.5, -17.9], "ωB97M(2)": [-33.3, -24.9, -19.1], "CCSD(T)": [-32.7, -24.4, -18.6]}}, "H2": {"fastest_at_400_°C": "H2 → 2 H", "log10 of a ceiling on the calculated channels' forward rate per second at 200, 300 and 400 °C": {"ωB97M-V": [-39.8, -31.6, -25.8], "PBE0-D3(BJ)": [-38.0, -30.1, -24.5], "r²SCAN-D4": [-39.4, -31.3, -25.6], "ωB97M(2)": [-39.8, -31.6, -25.8], "CCSD(T)": [-40.2, -31.9, -26.1]}}}}, "simulated_growth": {"about": "Simulated every 25 °C. Growth is the metal's atoms a nm² in the last cycle, and counts from 0.15. It's unlimited, as in chemical vapour deposition, if it's over 30 or if a dose of the precursor by itself still deposits over a quarter as much after 200 to 1,900 s of it, on the shared steps, which lack any traps or routes that this cycle's add. That deposit may then still be changing, by tenfold or more. What one reactant deposits otherwise is named at about that share, and etching is a net loss of the metal. Such rates assume an endless supply of gas. Self-limited growth needn't be saturated, since the cycle may clear the residues that stop a reactant by itself. A window is where growth is self-limited, the metal's share of the deposit is within 9 at.% of the film's, the precursor doesn't go on depositing with its residues, and no foreign solid is named. One is named only if it's favoured at the end of every dose (in unlimited growth, of the precursor's), among the elements and the incomplete set of compounds, nearly all binary, that were calculated. The face also has to hold over one atom a nm² of each of its foreign elements, even if only in whole ligands, so a solid may be favoured within a window too. Of several, the one that gains most for each of its atoms is named, though another may be more stable. All four functionals put every checked deposition from a halide, a carbonyl or RuO4 too far uphill, by about half of its enthalpy's mean size, so a lack of growth, or etching, may be false even where they agree.", "doubt": "The precursor's carbon has no sink in the model's main runs, so any that stays shuts the face, and limits the growth by assumption. A lack of deposition by the precursor alone, or a window's upper end, is therefore no sign that it's stable. In the other limit, if its carbon can also become graphite with no barrier, which may be too easy, the precursor alone still stops up to 650 °C in rev-vdW-DF2. Other residues, or fragments that don't reach bare C, can still shut the face, so that is no sign of stability either. Near or below the simulated amounts of O*, DFT's layers rebuild the face or react, so their saturation is unsure, and a real face may go on reacting.", "rev-vdW-DF2": {"outcomes": {"50 to 500 °C": "no growth of NiSi2, with solid SiO2 favoured", "525 to 650 °C": "self-limited growth, off the film's composition, with solid SiO2 favoured"}, "°C": [100, 150, 200, 250, 300, 350, 400], "Ni in a cycle": [0.0062, 0.016, 0, 0, 0, 0, 0.0086], "Si in a cycle": [0, 0.015, 0, 0.0062, 0.018, 0, 0.0086], "Ni from the precursor alone, with no sink for its carbon": [0, 0.022, 0, 0, 0, 0, 0], "Ni from the precursor alone, if its residues can form solids, and its carbon graphite, with no barrier": [0, 0.022, 0, 0, 0, 0, 0], "still_changing_in_the_last_cycle": "150 °C", "C left in broken ligands by its first dose": [20, 21, 19, 5.0, 0.69, 0.46, 0.047], "at_400_°C_where_the_cycles_give_no_growth": {"left_on_each_nm2": {"O*": 11, "Cl*": 0.96, "Si*": 0.074}, "most_limiting_step": "OH* + H* → H2O*, in the dose and purge of H2. Its barrier on the bare face is 1.65 eV. Made ten times faster both ways, it raises the growth a few cycles later from 0.0086 to 0.077, the most of 24 tried that pile up no residue. Over the last 20 of 200 more cycles the mean growth is 0.077 with that haste, and 0.0086 without."}}, "r²SCAN+rVV10": {"outcomes": {"50 to 500 °C": "no growth of NiSi2, with solid SiO2 favoured", "525 °C": "self-limited growth, with solid SiO2 favoured", "550 to 650 °C": "self-limited growth, off the film's composition, with solid SiO2 favoured"}, "°C": [100, 150, 200, 250, 300, 350, 400], "Ni in a cycle": [0, 0.013, 0, 0, 0, 0.0058, 0.016], "Si in a cycle": [0, 0, 0, 0, 0, 0.025, 0.033], "Ni from the precursor alone, with no sink for its carbon": [0, 0.011, 0, 0, 0, 0, 0], "Ni from the precursor alone, if its residues can form solids, and its carbon graphite, with no barrier": [0, 0.011, 0, 0, 0, 0, 0], "still_changing_in_the_last_cycle": "400 °C", "C left in broken ligands by its first dose": [20, 18, 17, 17, 8.4, 0.58, 0.55], "at_400_°C_where_the_cycles_give_no_growth": {"left_on_each_nm2": {"O*": 11, "Si*": 1.9, "Cl*": 1.7}, "most_limiting_step": "OH* + H* → H2O*, in the dose and purge of H2. Its barrier on the bare face is 1.85 eV. Made ten times faster both ways, it raises the growth a few cycles later from 0.017 to 0.16, the most of 22 tried that pile up no residue. Over the last 20 of 200 more cycles the mean growth is 0.16 with that haste, and 0.017 without."}}, "optB88-vdW": {"outcomes": {"50 to 650 °C": "no growth of NiSi2, with solid SiO2 favoured"}, "°C": [100, 150, 200, 250, 300, 350, 400], "Ni in a cycle": [0.016, 0, 0, 0, 0, 0, 0], "Si in a cycle": [0, 0, 0, 0, 0, 0, 0], "Ni from the precursor alone, with no sink for its carbon": [0.014, 0, 0, 0, 0, 0, 0], "Ni from the precursor alone, if its residues can form solids, and its carbon graphite, with no barrier": [0.014, 0, 0, 0, 0, 0, 0], "still_changing_in_the_last_cycle": "125 °C", "C left in broken ligands by its first dose": [20, 23, 17, 4.5, 0.56, 0.12, 0.0056], "at_400_°C_where_the_cycles_give_no_growth": {"left_on_each_nm2": {"O*": 11, "Cl*": 1.9}, "most_limiting_step": "OH* + H* → H2O*, in the dose and purge of H2. Its barrier on the bare face is 1.77 eV. Made ten times faster both ways, it raises the growth a few cycles later from 0.00082 to 0.0037, the most of 16 tried that pile up no residue. Over the last 20 of 200 more cycles the mean growth is 0.0037 with that haste, and 0.00082 without."}}, "RPBE": {"outcomes": {"50 to 650 °C": "no growth of NiSi2"}, "°C": [100, 150, 200, 250, 300, 350, 400], "Ni in a cycle": [0, 0, 0, 0, 0, 0, 0], "Si in a cycle": [0, 0, 0, 0, 0, 0, 0], "Ni from the precursor alone, with no sink for its carbon": [0, 0, 0, 0, 0, 0, 0], "Ni from the precursor alone, if its residues can form solids, and its carbon graphite, with no barrier": [0, 0, 0, 0, 0, 0, 0], "C left in broken ligands by its first dose": [0, 0, 0, 0, 0, 0, 0], "at_400_°C_where_the_cycles_give_no_growth": {"left_on_each_nm2": {"Si*": 1.5}, "most_limiting_step": "Ni(acac)2* → Ni(acac)* + acac*, in the dose and purge of Ni(acac)2. Its barrier on the bare face is 0.58 eV. Made ten times faster both ways, it raises the growth a few cycles later from 1.8e-08 to 1.8e-07, the most of 16 tried that pile up no residue. Over the last 20 of 200 more cycles the mean growth is 1.8e-07 with that haste, and 1.8e-08 without."}}, "rev-vdW-DF2, if every adsorbate crowds every other": {"50 to 650 °C": "no growth of NiSi2, with solid SiO2 favoured"}, "rev-vdW-DF2, if a metal atom can join or leave the film with one halogen, as at a kink": {"50 to 500 °C": "no growth of NiSi2, with solid SiO2 favoured", "525 to 650 °C": "self-limited growth, off the film's composition, with solid SiO2 favoured"}}, "one_simulated_cycle": {"about": "Cycle 23 of rev-vdW-DF2's simulation at 525 °C, on each nm². Only the largest amounts are given.", "doses": [{"dose": "Ni(acac)2", "gases_given_off_less_taken_up": {"CH3C(O)CHCCH2(g)": 0.27, "Ni(acac)2(g)": -0.17, "H2(g)": 0.17, "CH3CCH(g)": 0.075, "C2H2(g)": 0.07, "C2H4(g)": 0.0053}, "left_after_its_purge": {"O*": 11, "Ni*": 1.1}, "change_in_solids": {"Ni2Si(s)": -0.023}}, {"dose": "SiCl4", "gases_given_off_less_taken_up": {"SiCl4(g)": -1.6, "SiCl2(g)": 1.5}, "left_after_its_purge": {"O*": 11, "Cl*": 3.4, "Ni*": 0.98}, "change_in_solids": {"Ni2Si(s)": 0.11}}, {"dose": "H2", "gases_given_off_less_taken_up": {"HCl(g)": 3.4, "H2(g)": -2.1, "H2O(g)": 0.42}, "left_after_its_purge": {"O*": 11, "Ni*": 0.99}, "change_in_solids": {}}]}, "simulated_window_up_to_400_°C": {"rev-vdW-DF2": "none", "r²SCAN+rVV10": "none", "optB88-vdW": "none", "RPBE": "none", "agreement": "No functional has one.", "rev-vdW-DF2, if every adsorbate crowds every other": "none", "rev-vdW-DF2, if a metal atom can join or leave the film with one halogen, as at a kink": "none"}}